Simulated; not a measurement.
{"material": "amorphous Si₁O₁.₄₅N₀.₃₆ on Si₃Ge", "family": "amorphous insulators on silicon, germanium and other cubic channels", "design": {"channel": "Si3Ge", "host": "Si", "guest": "Si", "share": 0.2, "nitrogen": 0.2}, "what": "one periodic stack of amorphous Si₁O₁.₄₅N₀.₃₆ and Si₃Ge(001), with two interfaces", "formula": "Ge24N20O82Si112", "method": "A stack is periodic, with two abrupt interfaces on Si₃Ge(001), and has no native oxide, interlayer, hydrogen or fixed charge. The insulator has just enough extra anions to take the electrons of the faces' cut bonds. The channel is an unstrained, ordered cell of eight atoms, and not a random alloy. The insulator was melted and quenched between the faces by the learned potential PET-MAD, with every mass set to 25 u, under restraints that keep the channel whole, its back bonds free of anions, the anions apart and the film unpolarised. Then r²SCAN relaxed it for up to about eight steps at one k-point, with the channel's inner planes held, and lined up the two sides by the potentials at their atoms. The insulator's edges are medians over 6 cells of the glass alone, which PET-MAD quenched and r²SCAN relaxed. They are from PBE0 with 1/ε∞ of exact exchange, in one snapshot of PET-MAD's zero-point and 300 K vibrations. The channel's edges are HSE06's at r²SCAN's lattice, with the valence edge raised as spin–orbit coupling raises r²SCAN's. The code is our DFT code, but for the channel's lattice and spin–orbit shift and the glass's ε∞, which are VASP's.", "check_against_measurements": {"summary": "This method failed its check, against internal photoemission from one group on 12 channels and photoemission from seven groups on silicon. Between channels, a change in the insulator's conduction edge over the channel's valence edge was 0.68 eV off (root mean square), where 0.5 was allowed and predicting no change gives 0.70. A change of insulator was 0.69 eV off for electrons, against 0.64, and 0.87 for holes, against 0.92. Without silica, both were about twice as far off as predicting no change. Against internal photoemission, the conduction edges of insulators other than silica lay 0.5 eV too low on silicon, on average, and 0.5 eV too high on germanium. Barriers for holes were 0.7 eV too high on average, and Al₂O₃'s and HfO₂'s on silicon 0.9 to 2.3 eV too high. Nine of the alloy channels weren't compared, SiGe among them. The channel's gap, which the barrier for electrons subtracts, is unchecked, as are the density, the permittivity and the bonds.", "properties": {}}, "caveats": ["The potential feels no long-range field, and it sets where the ions near the interface end up, and so the interface's dipole. Melting eight pairs again in r²SCAN moved their mean barriers by up to 0.7 eV, and the standard errors leave that out.", "A stack has a gap if r²SCAN gives it over 0.3 eV at its one k-point. The others are averaged in, and the mean is unsound if they are the majority.", "By our own rule, a cell is partly crystallised if its cations' strongest Bragg peak is over half a perfect crystal's. Glassy ones have 0.15 to 0.4 of it, and some lie between.", "The hybrid's gaps of these glasses can miss those of real films by about 2 eV either way. Silica's is 9.9 eV against a measured 8.9 (Afanas'ev and Stesmans, 2000)."], "against_photoemission": "This very pair wasn't compared. In the check's SiO₂ on Si, the insulator's conduction edge over the channel's valence edge is 0.11 eV below the median of 3 series of measurements (whose values span 0.2 eV), and the barrier for holes is 1.13 eV above the median of 5 series of measurements (whose values span 0.5 eV). Nitrogen moves the valence edge, and this design may miss by another amount.", "this_stack": {"electron_barrier_ev": 3.264, "hole_barrier_ev": 3.225, "r2scan_gap_at_one_k_point_ev": 0.42}, "mean_of_all_stacks": {"electron_barrier_ev": 3.09, "hole_barrier_ev": 3.392, "percent_with_a_gap": 80.0}, "partly_crystallised": false, "strongest_bragg_peak_of_the_cations": 0.19, "mean_atom_of_the_channel_faces": {"bonds_to_insulator_anions": 2.125, "bonds_to_insulator_cations": 0.062, "bonds_along_the_face": 0.0, "share_with_under_four_bonds": 0.0}, "largest_force_left_ev_angstrom": 0.061, "quench_ps": 13.8, "structure_from_learned_potential": {"lattice_angstrom": [[10.99, 0.0, 0.0], [0.0, 10.99, 0.0], [0.0, 0.0, 33.54]], "sites_fractional": [["Si", 0.0154, 0.0136, 0.3996], ["Si", 0.2264, 0.2177, 0.4068], ["Si", 0.032, 0.5227, 0.4094], ["Si", 0.2218, 0.7472, 0.4106], ["Si", 0.5394, 0.0288, 0.4161], ["Si", 0.7416, 0.2299, 0.4126], ["Si", 0.5327, 0.5186, 0.4105], ["Si", 0.7481, 0.7233, 0.4177], ["Ge", 0.1297, 0.3734, 0.3685], ["Si", 0.388, 0.1217, 0.3716], ["Ge", 0.127, 0.8726, 0.3625], ["Si", 0.3824, 0.6364, 0.3743], ["Ge", 0.631, 0.3697, 0.3703], ["Si", 0.8704, 0.1301, 0.3665], ["Ge", 0.6336, 0.8725, 0.3755], ["Si", 0.8814, 0.6261, 0.3702], ["Si", 0.0005, 0.2517, 0.3273], ["Ge", 0.2599, 0.0051, 0.327], ["Si", 0.9962, 0.7469, 0.3262], ["Ge", 0.2595, 0.5067, 0.3296], ["Si", 0.5005, 0.2507, 0.3288], ["Ge", 0.7487, 0.9968, 0.3283], ["Si", 0.5043, 0.7542, 0.3304], ["Ge", 0.7536, 0.502, 0.3286], ["Si", 0.1236, 0.1264, 0.2867], ["Si", 0.3764, 0.3736, 0.2867], ["Si", 0.1236, 0.6264, 0.2867], ["Si", 0.3764, 0.8736, 0.2867], ["Si", 0.6236, 0.1264, 0.2867], ["Si", 0.8764, 0.3736, 0.2867], ["Si", 0.6236, 0.6264, 0.2867], ["Si", 0.8764, 0.8736, 0.2867], ["Si", 0.9986, 0.0014, 0.2467], ["Si", 0.2514, 0.2486, 0.2467], ["Si", 0.9986, 0.5014, 0.2467], ["Si", 0.2514, 0.7486, 0.2467], ["Si", 0.4986, 0.0014, 0.2467], ["Si", 0.7514, 0.2486, 0.2467], ["Si", 0.4986, 0.5014, 0.2467], ["Si", 0.7514, 0.7486, 0.2467], ["Ge", 0.1236, 0.3736, 0.2057], ["Si", 0.3764, 0.1264, 0.2057], ["Ge", 0.1236, 0.8736, 0.2057], ["Si", 0.3764, 0.6264, 0.2057], ["Ge", 0.6236, 0.3736, 0.2057], ["Si", 0.8764, 0.1264, 0.2057], ["Ge", 0.6236, 0.8736, 0.2057], ["Si", 0.8764, 0.6264, 0.2057], ["Si", 0.9986, 0.2486, 0.1638], ["Ge", 0.2514, 0.0014, 0.1638], ["Si", 0.9986, 0.7486, 0.1638], ["Ge", 0.2514, 0.5014, 0.1638], ["Si", 0.4986, 0.2486, 0.1638], ["Ge", 0.7514, 0.0014, 0.1638], ["Si", 0.4986, 0.7486, 0.1638], ["Ge", 0.7514, 0.5014, 0.1638], ["Si", 0.1236, 0.1264, 0.1229], ["Si", 0.3764, 0.3736, 0.1229], ["Si", 0.1236, 0.6264, 0.1229], ["Si", 0.3764, 0.8736, 0.1229], ["Si", 0.6236, 0.1264, 0.1229], ["Si", 0.8764, 0.3736, 0.1229], ["Si", 0.6236, 0.6264, 0.1229], ["Si", 0.8764, 0.8736, 0.1229], ["Si", 0.0009, 0.9975, 0.0809], ["Si", 0.2458, 0.2528, 0.0848], ["Si", 0.0003, 0.4965, 0.0837], ["Si", 0.2481, 0.7508, 0.0817], ["Si", 0.4999, 0.0058, 0.0845], ["Si", 0.7473, 0.2532, 0.081], ["Si", 0.5074, 0.4967, 0.0815], ["Si", 0.7509, 0.7502, 0.082], ["Ge", 0.1063, 0.3542, 0.0421], ["Si", 0.3845, 0.1452, 0.0476], ["Ge", 0.1185, 0.866, 0.0362], ["Si", 0.3866, 0.6324, 0.0439], ["Ge", 0.6145, 0.3651, 0.0352], ["Si", 0.8781, 0.1275, 0.0417], ["Ge", 0.6179, 0.8784, 0.0429], ["Si", 0.884, 0.6251, 0.0441], ["Si", 0.9672, 0.2608, 0.9944], ["Ge", 0.2712, 0.0073, 0.0072], ["Si", 0.036, 0.6888, 0.9993], ["Ge", 0.2879, 0.5341, 0.9888], ["Si", 0.3685, 0.2392, 0.9846], ["Ge", 0.7478, 0.9975, 0.0002], ["Si", 0.4711, 0.7853, 0.002], ["Ge", 0.7773, 0.4941, 0.9982], ["Si", 0.4694, 0.4239, 0.5731], ["Si", 0.5592, 0.5447, 0.6266], ["Si", 0.3478, 0.1778, 0.5584], ["Si", 0.887, 0.7823, 0.851], ["O", 0.8947, 0.6648, 0.6514], ["Si", 0.8545, 0.2164, 0.5385], ["O", 0.9985, 0.5359, 0.7754], ["Si", 0.2, 0.3038, 0.7796], ["Si", 0.9012, 0.3909, 0.4747], ["Si", 0.4565, 0.9794, 0.5033], ["Si", 0.1365, 0.8178, 0.8197], ["O", 0.5992, 0.5351, 0.7399], ["N", 0.005, 0.4749, 0.4538], ["O", 0.3069, 0.2148, 0.8919], ["O", 0.1776, 0.3867, 0.8627], ["O", 0.3811, 0.8585, 0.5161], ["O", 0.8263, 0.6759, 0.5353], ["O", 0.1528, 0.0372, 0.4873], ["Si", 0.6441, 0.5723, 0.7842], ["O", 0.6014, 0.617, 0.5052], ["O", 0.5427, 0.8739, 0.6832], ["O", 0.2109, 0.7032, 0.5326], ["N", 0.3353, 0.0938, 0.5984], ["O", 0.878, 0.6531, 0.83], ["N", 0.7004, 0.936, 0.7465], ["N", 0.642, 0.1297, 0.4278], ["Si", 0.7473, 0.6128, 0.4991], ["Si", 0.5419, 0.4843, 0.8603], ["O", 0.871, 0.1871, 0.6378], ["Si", 0.4428, 0.6613, 0.9237], ["Si", 0.0474, 0.3294, 0.8479], ["Si", 0.1266, 0.9742, 0.6514], ["Si", 0.572, 0.2304, 0.6877], ["Si", 0.677, 0.4898, 0.9173], ["Si", 0.5364, 0.0242, 0.8824], ["O", 0.3036, 0.2568, 0.8116], ["N", 0.0184, 0.8342, 0.5132], ["Si", 0.2835, 0.9587, 0.6049], ["N", 0.5388, 0.5563, 0.9057], ["O", 0.0314, 0.7301, 0.5895], ["O", 0.8996, 0.4331, 0.6362], ["Si", 0.3786, 0.8798, 0.8665], ["O", 0.4171, 0.4849, 0.5322], ["N", 0.7618, 0.5839, 0.9486], ["Si", 0.6348, 0.9747, 0.7038], ["Si", 0.0126, 0.0095, 0.7635], ["O", 0.8292, 0.5017, 0.7091], ["O", 0.021, 0.8735, 0.6541], ["O", 0.2192, 0.4526, 0.7773], ["O", 0.664, 0.3175, 0.7131], ["O", 0.4294, 0.3913, 0.8602], ["O", 0.6316, 0.2062, 0.6438], ["O", 0.3768, 0.6485, 0.4777], ["Si", 0.8973, 0.5231, 0.8101], ["O", 0.6612, 0.9512, 0.8935], ["N", 0.3799, 0.1085, 0.5124], ["O", 0.1391, 0.0471, 0.9062], ["Si", 0.6839, 0.4623, 0.7084], ["O", 0.6687, 0.7167, 0.7853], ["O", 0.1203, 0.1144, 0.4082], ["N", 0.7089, 0.1, 0.9557], ["O", 0.4793, 0.9633, 0.4554], ["O", 0.1851, 0.9025, 0.5728], ["O", 0.8879, 0.3791, 0.9837], ["Si", 0.9054, 0.3084, 0.6114], ["Si", 0.0624, 0.2501, 0.5486], ["O", 0.1399, 0.663, 0.656], ["Si", 0.7071, 0.0168, 0.5444], ["O", 0.5169, 0.7293, 0.9597], ["O", 0.3771, 0.8598, 0.6227], ["O", 0.7232, 0.0437, 0.5918], ["O", 0.0428, 0.3148, 0.5925], ["N", 0.7871, 0.8754, 0.9606], ["Si", 0.1085, 0.7901, 0.5532], ["O", 0.6795, 0.3516, 0.9372], ["O", 0.5401, 0.5497, 0.8172], ["O", 0.2345, 0.2951, 0.6544], ["O", 0.9883, 0.9393, 0.4415], ["O", 0.6397, 0.6189, 0.42], ["O", 0.4523, 0.2813, 0.566], ["Si", 0.8295, 0.5354, 0.6612], ["O", 0.806, 0.8748, 0.822], ["O", 0.7851, 0.4746, 0.4906], ["O", 0.9685, 0.1301, 0.5556], ["O", 0.2581, 0.8734, 0.8404], ["O", 0.8289, 0.2942, 0.445], ["O", 0.4059, 0.7482, 0.8864], ["Si", 0.1406, 0.5766, 0.7741], ["O", 0.6861, 0.4463, 0.8694], ["N", 0.2108, 0.8139, 0.4577], ["O", 0.7381, 0.0082, 0.6696], ["O", 0.7962, 0.9122, 0.5289], ["Si", 0.7421, 0.1103, 0.6347], ["N", 0.7968, 0.7333, 0.4666], ["O", 0.7437, 0.1407, 0.5204], ["O", 0.0012, 0.2252, 0.8779], ["O", 0.3194, 0.6019, 0.9422], ["Si", 0.6194, 0.2151, 0.9367], ["N", 0.6719, 0.5142, 0.6597], ["O", 0.1002, 0.1005, 0.6744], ["O", 0.4469, 0.3073, 0.685], ["O", 0.1707, 0.6453, 0.7326], ["O", 0.1658, 0.6748, 0.8092], ["Si", 0.7671, 0.9868, 0.9249], ["O", 0.0709, 0.2765, 0.8033], ["O", 0.3018, 0.3726, 0.9818], ["Si", 0.8653, 0.798, 0.5097], ["Si", 0.8302, 0.7319, 0.9421], ["Si", 0.279, 0.0909, 0.9164], ["Si", 0.0929, 0.9081, 0.4747], ["O", 0.5533, 0.1003, 0.709], ["Si", 0.7195, 0.8516, 0.7839], ["Si", 0.2436, 0.1526, 0.4935], ["O", 0.9423, 0.4308, 0.8444], ["O", 0.5727, 0.9771, 0.5324], ["Si", 0.4753, 0.5502, 0.4937], ["N", 0.4227, 0.4586, 0.6217], ["N", 0.9566, 0.3047, 0.513], ["Si", 0.0107, 0.12, 0.9111], ["O", 0.9714, 0.7146, 0.9567], ["O", 0.5265, 0.6867, 0.633], ["N", 0.2087, 0.2333, 0.5361], ["O", 0.135, 0.6288, 0.4099], ["N", 0.277, 0.1237, 0.9663], ["O", 0.8051, 0.3008, 0.5756], ["Si", 0.3067, 0.3133, 0.8566], ["O", 0.256, 0.2372, 0.4539], ["O", 0.8954, 0.0292, 0.9046], ["Si", 0.1811, 0.2151, 0.6902], ["O", 0.8277, 0.7634, 0.8946], ["N", 0.199, 0.2342, 0.736], ["O", 0.7653, 0.4908, 0.7913], ["O", 0.1299, 0.5747, 0.9937], ["O", 0.3711, 0.8866, 0.9904], ["O", 0.2945, 0.4986, 0.6875], ["O", 0.4939, 0.2355, 0.9604], ["O", 0.577, 0.1657, 0.8917], ["O", 0.4978, 0.9416, 0.8422], ["Si", 0.2963, 0.755, 0.4966], ["Si", 0.0208, 0.7286, 0.6377], ["Si", 0.2404, 0.6346, 0.6908], ["N", 0.3912, 0.9914, 0.9026], ["Si", 0.4524, 0.79, 0.6574], ["O", 0.4928, 0.4646, 0.4543], ["O", 0.0057, 0.1835, 0.9553], ["N", 0.0917, 0.9005, 0.7806], ["Si", 0.3509, 0.3908, 0.6605], ["O", 0.3508, 0.7313, 0.6872], ["O", 0.5984, 0.4991, 0.5815], ["O", 0.0271, 0.8233, 0.8534]]}, "structure_after_r2scan": {"lattice_angstrom": [[10.99, 0.0, 0.0], [0.0, 10.99, 0.0], [0.0, 0.0, 33.54]], "sites_fractional": [["Si", 0.0098, 0.0118, 0.3992], ["Si", 0.22, 0.2146, 0.4075], ["Si", 0.0251, 0.5221, 0.4114], ["Si", 0.2151, 0.7451, 0.4105], ["Si", 0.5322, 0.0291, 0.4166], ["Si", 0.7371, 0.2309, 0.4122], ["Si", 0.5249, 0.5191, 0.41], ["Si", 0.7416, 0.7199, 0.4174], ["Ge", 0.1251, 0.3733, 0.369], ["Si", 0.3829, 0.1222, 0.3714], ["Ge", 0.1236, 0.8725, 0.3623], ["Si", 0.3771, 0.6372, 0.3742], ["Ge", 0.6251, 0.3711, 0.3703], ["Si", 0.8668, 0.1294, 0.3666], ["Ge", 0.6301, 0.8722, 0.375], ["Si", 0.8775, 0.6256, 0.3697], ["Si", 0.9983, 0.2499, 0.3275], ["Ge", 0.2581, 0.0044, 0.3268], ["Si", 0.9944, 0.7451, 0.3262], ["Ge", 0.2566, 0.5057, 0.3298], ["Si", 0.4988, 0.2492, 0.3288], ["Ge", 0.7472, 0.9964, 0.3282], ["Si", 0.5015, 0.7521, 0.3303], ["Ge", 0.7511, 0.5004, 0.3284], ["Si", 0.1236, 0.1264, 0.2867], ["Si", 0.3764, 0.3736, 0.2867], ["Si", 0.1236, 0.6264, 0.2867], ["Si", 0.3764, 0.8736, 0.2867], ["Si", 0.6236, 0.1264, 0.2867], ["Si", 0.8764, 0.3736, 0.2867], ["Si", 0.6236, 0.6264, 0.2867], ["Si", 0.8764, 0.8736, 0.2867], ["Si", 0.9986, 0.0014, 0.2467], ["Si", 0.2514, 0.2486, 0.2467], ["Si", 0.9986, 0.5014, 0.2467], ["Si", 0.2514, 0.7486, 0.2467], ["Si", 0.4986, 0.0014, 0.2467], ["Si", 0.7514, 0.2486, 0.2467], ["Si", 0.4986, 0.5014, 0.2467], ["Si", 0.7514, 0.7486, 0.2467], ["Ge", 0.1236, 0.3736, 0.2057], ["Si", 0.3764, 0.1264, 0.2057], ["Ge", 0.1236, 0.8736, 0.2057], ["Si", 0.3764, 0.6264, 0.2057], ["Ge", 0.6236, 0.3736, 0.2057], ["Si", 0.8764, 0.1264, 0.2057], ["Ge", 0.6236, 0.8736, 0.2057], ["Si", 0.8764, 0.6264, 0.2057], ["Si", 0.9986, 0.2486, 0.1638], ["Ge", 0.2514, 0.0014, 0.1638], ["Si", 0.9986, 0.7486, 0.1638], ["Ge", 0.2514, 0.5014, 0.1638], ["Si", 0.4986, 0.2486, 0.1638], ["Ge", 0.7514, 0.0014, 0.1638], ["Si", 0.4986, 0.7486, 0.1638], ["Ge", 0.7514, 0.5014, 0.1638], ["Si", 0.1236, 0.1264, 0.1229], ["Si", 0.3764, 0.3736, 0.1229], ["Si", 0.1236, 0.6264, 0.1229], ["Si", 0.3764, 0.8736, 0.1229], ["Si", 0.6236, 0.1264, 0.1229], ["Si", 0.8764, 0.3736, 0.1229], ["Si", 0.6236, 0.6264, 0.1229], ["Si", 0.8764, 0.8736, 0.1229], ["Si", 0.9985, 0.9974, 0.0808], ["Si", 0.2482, 0.251, 0.0849], ["Si", 0.0006, 0.4973, 0.0832], ["Si", 0.2446, 0.7527, 0.0818], ["Si", 0.4999, 0.0046, 0.0845], ["Si", 0.7435, 0.2561, 0.0813], ["Si", 0.5073, 0.4964, 0.0814], ["Si", 0.7497, 0.7507, 0.0825], ["Ge", 0.103, 0.346, 0.0419], ["Si", 0.3822, 0.1409, 0.0473], ["Ge", 0.1124, 0.8649, 0.0357], ["Si", 0.3811, 0.6308, 0.0451], ["Ge", 0.6055, 0.3598, 0.0343], ["Si", 0.8681, 0.1235, 0.0428], ["Ge", 0.6129, 0.8728, 0.0431], ["Si", 0.8759, 0.6216, 0.0444], ["Si", 0.9546, 0.2571, 0.9955], ["Ge", 0.2644, 0.0036, 0.0085], ["Si", 0.0246, 0.6892, 0.0008], ["Ge", 0.2781, 0.5348, 0.9913], ["Si", 0.3535, 0.2367, 0.9858], ["Ge", 0.7364, 0.9968, 0.0015], ["Si", 0.4632, 0.782, 0.0027], ["Ge", 0.767, 0.4914, 0.9994], ["Si", 0.4559, 0.4171, 0.5722], ["Si", 0.5448, 0.5369, 0.6258], ["Si", 0.3326, 0.1722, 0.5586], ["Si", 0.8704, 0.7763, 0.8511], ["O", 0.8799, 0.6546, 0.6494], ["Si", 0.84, 0.2143, 0.5386], ["O", 0.9795, 0.5396, 0.7748], ["Si", 0.1866, 0.3, 0.7793], ["Si", 0.8889, 0.3926, 0.4757], ["Si", 0.4451, 0.9749, 0.5035], ["Si", 0.1207, 0.8156, 0.8188], ["O", 0.5818, 0.5281, 0.7393], ["N", 0.9914, 0.4813, 0.4559], ["O", 0.2856, 0.2082, 0.8909], ["O", 0.1635, 0.3849, 0.862], ["O", 0.3717, 0.8523, 0.5156], ["O", 0.8109, 0.677, 0.5357], ["O", 0.1389, 0.035, 0.4866], ["Si", 0.6261, 0.5639, 0.7838], ["O", 0.5877, 0.6168, 0.5049], ["O", 0.5244, 0.8677, 0.6822], ["O", 0.1991, 0.6982, 0.532], ["N", 0.3164, 0.0906, 0.5991], ["O", 0.8574, 0.6443, 0.8324], ["N", 0.6828, 0.9261, 0.7458], ["N", 0.634, 0.1322, 0.4262], ["Si", 0.7339, 0.6118, 0.4995], ["Si", 0.5292, 0.4775, 0.8607], ["O", 0.8602, 0.1751, 0.638], ["Si", 0.4313, 0.6568, 0.9242], ["Si", 0.0343, 0.3246, 0.8474], ["Si", 0.1167, 0.961, 0.6516], ["Si", 0.5596, 0.2228, 0.6871], ["Si", 0.6661, 0.4869, 0.9175], ["Si", 0.5176, 0.0192, 0.8842], ["O", 0.2934, 0.259, 0.811], ["N", 0.0064, 0.8304, 0.5125], ["Si", 0.2708, 0.9523, 0.6037], ["N", 0.5296, 0.5564, 0.9049], ["O", 0.0189, 0.7226, 0.5881], ["O", 0.8874, 0.42, 0.6387], ["Si", 0.3605, 0.8751, 0.8674], ["O", 0.4059, 0.4781, 0.531], ["N", 0.7522, 0.581, 0.9488], ["Si", 0.6186, 0.966, 0.703], ["Si", 0.0003, 0.0109, 0.7614], ["O", 0.8123, 0.4973, 0.709], ["O", 0.0123, 0.859, 0.6541], ["O", 0.1985, 0.4492, 0.776], ["O", 0.6492, 0.3105, 0.7132], ["O", 0.4159, 0.385, 0.8635], ["O", 0.621, 0.1981, 0.6435], ["O", 0.3643, 0.6432, 0.4771], ["Si", 0.8803, 0.519, 0.8097], ["O", 0.642, 0.9458, 0.8954], ["N", 0.3652, 0.1015, 0.5129], ["O", 0.1198, 0.0414, 0.908], ["Si", 0.6679, 0.4555, 0.7081], ["O", 0.6478, 0.7088, 0.7865], ["O", 0.1129, 0.1135, 0.4086], ["N", 0.6866, 0.0971, 0.9574], ["O", 0.4737, 0.9623, 0.4558], ["O", 0.1721, 0.8971, 0.5717], ["O", 0.8808, 0.3784, 0.9849], ["Si", 0.8932, 0.2984, 0.6124], ["Si", 0.0485, 0.246, 0.5485], ["O", 0.124, 0.6444, 0.6537], ["Si", 0.6946, 0.0144, 0.5439], ["O", 0.5055, 0.7257, 0.96], ["O", 0.3681, 0.8534, 0.6192], ["O", 0.7137, 0.0357, 0.5913], ["O", 0.0302, 0.3059, 0.5932], ["N", 0.7744, 0.8749, 0.9615], ["Si", 0.096, 0.7846, 0.5522], ["O", 0.6671, 0.3487, 0.9376], ["O", 0.5228, 0.5354, 0.8165], ["O", 0.2197, 0.2908, 0.6547], ["O", 0.9783, 0.9354, 0.4403], ["O", 0.6334, 0.6172, 0.4194], ["O", 0.439, 0.2744, 0.5654], ["Si", 0.8145, 0.5263, 0.6609], ["O", 0.7887, 0.8662, 0.8215], ["O", 0.7706, 0.4731, 0.4916], ["O", 0.9539, 0.1259, 0.5544], ["O", 0.2414, 0.8686, 0.8406], ["O", 0.8213, 0.2955, 0.4451], ["O", 0.3862, 0.7439, 0.888], ["Si", 0.1229, 0.5748, 0.7724], ["O", 0.6732, 0.44, 0.8698], ["N", 0.2006, 0.8117, 0.4575], ["O", 0.723, 0.9975, 0.669], ["O", 0.7845, 0.9136, 0.5263], ["Si", 0.7303, 0.1006, 0.6346], ["N", 0.7858, 0.7299, 0.4665], ["O", 0.7272, 0.1408, 0.5205], ["O", 0.9889, 0.2233, 0.8785], ["O", 0.3121, 0.5903, 0.9435], ["Si", 0.601, 0.2148, 0.9375], ["N", 0.657, 0.5046, 0.659], ["O", 0.0968, 0.0882, 0.6744], ["O", 0.4345, 0.2994, 0.6834], ["O", 0.1543, 0.64, 0.7303], ["O", 0.1515, 0.6744, 0.8068], ["Si", 0.7482, 0.9854, 0.9261], ["O", 0.0597, 0.2677, 0.8035], ["O", 0.278, 0.3687, 0.9889], ["Si", 0.853, 0.7966, 0.5091], ["Si", 0.8188, 0.7309, 0.9431], ["Si", 0.2599, 0.0872, 0.9171], ["Si", 0.0813, 0.905, 0.4742], ["O", 0.5394, 0.093, 0.7083], ["Si", 0.7017, 0.8425, 0.7834], ["Si", 0.2309, 0.1487, 0.4936], ["O", 0.9282, 0.424, 0.8427], ["O", 0.5595, 0.974, 0.5333], ["Si", 0.4638, 0.5463, 0.493], ["N", 0.4076, 0.4521, 0.6205], ["N", 0.9422, 0.3045, 0.5138], ["Si", 0.9933, 0.118, 0.9118], ["O", 0.9603, 0.7146, 0.958], ["O", 0.5131, 0.6787, 0.6326], ["N", 0.1947, 0.229, 0.536], ["O", 0.1299, 0.6258, 0.41], ["N", 0.2643, 0.1211, 0.967], ["O", 0.7919, 0.2946, 0.5768], ["Si", 0.2923, 0.3102, 0.8566], ["O", 0.2478, 0.2352, 0.4545], ["O", 0.8743, 0.0326, 0.9052], ["Si", 0.1701, 0.208, 0.6903], ["O", 0.8167, 0.7649, 0.8957], ["N", 0.1847, 0.2254, 0.7364], ["O", 0.7493, 0.4854, 0.7905], ["O", 0.1201, 0.575, 0.9957], ["O", 0.3671, 0.8867, 0.991], ["O", 0.287, 0.493, 0.6877], ["O", 0.4725, 0.249, 0.9585], ["O", 0.5587, 0.1608, 0.8929], ["O", 0.48, 0.9372, 0.8438], ["Si", 0.285, 0.7504, 0.4963], ["Si", 0.0076, 0.7159, 0.6362], ["Si", 0.2255, 0.626, 0.6888], ["N", 0.3716, 0.9868, 0.9036], ["Si", 0.4372, 0.784, 0.6552], ["O", 0.4855, 0.4622, 0.4535], ["O", 0.9907, 0.1813, 0.956], ["N", 0.0762, 0.9034, 0.7806], ["Si", 0.338, 0.3844, 0.6598], ["O", 0.3305, 0.728, 0.6838], ["O", 0.5849, 0.4912, 0.5808], ["O", 0.0107, 0.8168, 0.852]]}, "definitions": "The barrier for holes is the channel's valence edge less the insulator's, and that for electrons is the insulator's conduction edge less the channel's. By our own rule, the glass's valence edge passes over one filled level for every 20 anions, which in oxides usually puts it 0.2 to 0.7 eV under the highest, and with nitrogen can put it further. Its conduction edge passes over up to as many empty levels that are spread over fewer than ten atoms.", "run_times": ["r²SCAN and HSE06 on the channel's crystal in our DFT code (8 atoms): 120 s on 16 vCPUs (Intel Xeon).", "melt, quench and vibrations of the glass with PET-MAD, 6 runs (121 atoms): 1,526 to 1,768 s each on 4 vCPUs (Intel Xeon).", "r²SCAN relaxation of the glass in our DFT code, 6 runs (121 atoms): 119 to 493 s each on 16 vCPUs (AMD EPYC, Intel Xeon).", "levels of the glass in our DFT code, once with HSE06 and twice with dielectric-dependent PBE0, 6 runs (121 atoms): 172 to 542 s each on 16 vCPUs (AMD EPYC, Intel Xeon).", "melt and quench of the insulator on the channel with PET-MAD, 10 runs (238 atoms): 683 to 1,544 s each on 16 vCPUs (AMD EPYC, Intel Xeon).", "r²SCAN relaxation of the stack in our DFT code, 10 runs (238 atoms): 141 to 377 s each on 16 vCPUs (AMD EPYC, Intel Xeon)."]}